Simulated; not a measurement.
{"formula": "Li2ErTmS4", "space_group": "P2/m", "property": "effective masses", "method": {"name": "r²SCAN without spin–orbit coupling or phonons, as the bare bands' conductivity masses, averaged over each edge's carriers at 300 K", "program": "Our DFT code and BoltzTraP2 26.3.1", "known_error": "We have no test with 4f electrons in the core, and in our tests against HSE06 with spin–orbit coupling, r²SCAN's mean masses were 8% off for the electrons of 12 semiconductors and 13% off for the holes of nine, which were mostly too light."}, "notes": ["A carrier's mass is the harmonic mean over directions.", "The distance to the next band is the least at one k-point, among the states within 0.1 eV of the edge.", "Real 4f levels, which are left out, can lie within the gap, and then take the place of a band edge.", "Coordinates of k are in the reciprocal axes of the conventional cell.", "The remaining notes are on the crystal's structure and ground state.", "Er and Tm are calculated as trivalent, with their 4f electrons held in the core, so those moments and levels are left out. Their PAW files are pslibrary's, regenerated with an added f projector that was set by agreement with VASP.", "Tm's empty 4f level may really lie below the conduction band, and narrow the gap.", "The gap in r²SCAN is usually too narrow, unless a real 4f level lies inside it."], "values": {"electron_mass_mₑ": 0.48, "electron_masses_by_direction_mₑ": {"at 5° from the normal to the bc plane": 0.57, "across that direction": 0.44}, "electron_density_of_states_mass_mₑ": 1.1, "effective_density_of_conduction_states_at_300_K_per_cm3": 2.8e+19, "conduction_bottom_at": "zone-boundary point k = (0.5, 0.5, −0.5)", "distance_to_the_next_conduction_band_eV": 0.01, "hole_mass_mₑ": 0.95, "hole_masses_by_direction_mₑ": {"normal to the bc plane": 0.45, "along b": 2.1, "along c": 2.1}, "hole_density_of_states_mass_mₑ": 2.8, "effective_density_of_valence_states_at_300_K_per_cm3": 1.2e+20, "valence_top_at": "near k = (0, 0.1, 0)", "distance_to_the_next_valence_band_eV": 0.03}, "structure": {"cell": {"a": 6.543, "b": 3.855, "c": 6.677, "beta": 109.89}, "sites": [["Li", "1a", 0, 0, 0], ["Li", "1f", 0, 0.5, 0.5], ["Er", "1e", 0.5, 0.5, 0], ["Tm", "1g", 0.5, 0, 0.5], ["S", "2m", 0.2525, 0, 0.7497], ["S", "2n", 0.253, 0.5, 0.2521]], "relaxed_in": "r²SCAN", "starting_structure": "a calculated one from the Alexandria database"}, "ground_state": {"method": "r²SCAN", "program": "our DFT code", "energy_above_hull_meV_per_atom": 0, "magnetic_order_without_4f_moments": "none"}, "notes_on_the_results": {"notes": ["The valence band comes within 0.02 eV of its top at a point near k = (0.07, 0.05, −0.15) too."]}, "run_times": {"this_property": ["Our DFT code, r²SCAN single point with band energies, 2 runs (8 atoms, 54 k-points): 8 s (bands at 1 k-point) and 12 s (bands at 100 k-points) on 4 vCPUs (Intel Xeon).", "Our DFT code, r²SCAN single point with band energies, 4 runs (8 atoms, 54 k-points): from 8 s (bands at 269 k-points) to 11 s (bands at 320 k-points) on 16 vCPUs (Intel Xeon), summing to 37 s.", "BoltzTraP2, band interpolation and Boltzmann transport (8 atoms, 5 bands, 592 irreducible k-points): 5 s on 4 vCPUs (AMD EPYC).", "Together these used 12 vCPU-minutes."]}}